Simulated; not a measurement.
{"material": "amorphous HfMgO₃ on Ge₇Sn", "family": "amorphous insulators on silicon, germanium and other cubic channels", "design": {"channel": "Ge7Sn", "host": "Mg", "guest": "Hf", "share": 0.5, "nitrogen": 0}, "what": "one cell of amorphous HfMgO₃", "formula": "Hf22Mg22O66", "method": "Quenched from the melt with the learned potential PET-MAD, which also gave the vibrations, and relaxed with its cell in r²SCAN (our DFT code). The gap with vibrations is from one snapshot, so its difference from the gap at rest is noisy. A gap is at Γ. It passes over one filled level for every 20 anions, and up to as many empty ones that are spread over fewer than ten atoms. The optical permittivity is from r²SCAN in VASP.", "check_against_measurements": {"summary": "This method failed its check, against internal photoemission from one group on 12 channels and photoemission from seven groups on silicon. Between channels, a change in the insulator's conduction edge over the channel's valence edge was 0.68 eV off (root mean square), where 0.5 was allowed and predicting no change gives 0.70. A change of insulator was 0.69 eV off for electrons, against 0.64, and 0.87 for holes, against 0.92. Without silica, both were about twice as far off as predicting no change. Against internal photoemission, the conduction edges of insulators other than silica lay 0.5 eV too low on silicon, on average, and 0.5 eV too high on germanium. Barriers for holes were 0.7 eV too high on average, and Al₂O₃'s and HfO₂'s on silicon 0.9 to 2.3 eV too high. Nine of the alloy channels weren't compared, SiGe among them. The channel's gap, which the barrier for electrons subtracts, is unchecked, as are the density, the permittivity and the bonds.", "properties": {}}, "caveats": ["By our own rule, a cell is partly crystallised if its cations' strongest Bragg peak is over half a perfect crystal's. Glassy ones have 0.15 to 0.4 of it, and some lie between.", "The hybrid's gaps of these glasses can miss those of real films by about 2 eV either way. Silica's is 9.9 eV against a measured 8.9 (Afanas'ev and Stesmans, 2000)."], "quench_ps": 15.3, "partly_crystallised": false, "density_g_cm3": 6.834, "optical_permittivity_zz": 3.669, "gap_ev": {"r2scan": 4.579, "hse06": 5.595, "dielectric_dependent_pbe0": 6.553, "dielectric_dependent_pbe0_with_vibrations": 6.306}, "cations": {"Hf": {"anions_around": 6.182, "median_bond_angstrom": 2.094}, "Mg": {"anions_around": 5.045, "median_bond_angstrom": 2.056}}, "largest_force_left_ev_angstrom": 0.031, "structure_from_learned_potential": {"lattice_angstrom": [[11.035, 0.0, 0.0], [0.0, 11.035, 0.0], [0.0, 0.0, 11.035]], "sites_fractional": [["Hf", 0.518, 0.9932, 0.9495], ["O", 0.3421, 0.087, 0.9763], ["O", 0.5826, 0.2883, 0.5632], ["Mg", 0.8368, 0.6251, 0.6778], ["O", 0.9605, 0.091, 0.9595], ["Mg", 0.9637, 0.2554, 0.0779], ["O", 0.7515, 0.737, 0.4435], ["O", 0.0437, 0.9706, 0.3661], ["Mg", 0.9878, 0.8523, 0.7938], ["O", 0.1377, 0.7237, 0.4329], ["O", 0.4193, 0.5305, 0.5607], ["O", 0.9197, 0.0336, 0.7274], ["O", 0.0406, 0.3204, 0.3943], ["Mg", 0.7213, 0.3762, 0.6358], ["O", 0.6542, 0.0075, 0.6067], ["Hf", 0.3314, 0.7735, 0.8487], ["Mg", 0.6575, 0.137, 0.4862], ["Mg", 0.5046, 0.4947, 0.9177], ["Mg", 0.7274, 0.0557, 0.7585], ["O", 0.8205, 0.3782, 0.4732], ["Mg", 0.7768, 0.5593, 0.4232], ["O", 0.7772, 0.2352, 0.7808], ["O", 0.3412, 0.3359, 0.7534], ["Mg", 0.1085, 0.7974, 0.0294], ["O", 0.8666, 0.1089, 0.4619], ["Hf", 0.1669, 0.0502, 0.9592], ["O", 0.9312, 0.8262, 0.9675], ["Hf", 0.2569, 0.3205, 0.9502], ["O", 0.1706, 0.9638, 0.1314], ["Mg", 0.019, 0.5312, 0.8795], ["O", 0.8418, 0.619, 0.252], ["O", 0.5391, 0.7544, 0.2985], ["Mg", 0.0924, 0.0938, 0.2299], ["Hf", 0.7645, 0.4113, 0.8964], ["Mg", 0.7433, 0.4942, 0.1639], ["O", 0.0765, 0.6072, 0.029], ["Hf", 0.9886, 0.4091, 0.5571], ["Hf", 0.168, 0.8435, 0.3045], ["O", 0.2711, 0.2881, 0.4891], ["O", 0.0333, 0.2502, 0.6438], ["O", 0.3933, 0.4052, 0.3242], ["O", 0.3822, 0.1271, 0.6262], ["Hf", 0.2309, 0.2295, 0.6572], ["O", 0.691, 0.9501, 0.3391], ["O", 0.497, 0.088, 0.4017], ["Mg", 0.338, 0.0859, 0.1543], ["Hf", 0.225, 0.5841, 0.1333], ["O", 0.3102, 0.9189, 0.3995], ["O", 0.5022, 0.7903, 0.5654], ["O", 0.6717, 0.0597, 0.0722], ["Hf", 0.2161, 0.3506, 0.3215], ["Hf", 0.5902, 0.078, 0.237], ["O", 0.5063, 0.8021, 0.953], ["Hf", 0.4648, 0.7474, 0.1289], ["O", 0.144, 0.5148, 0.2847], ["O", 0.0616, 0.7427, 0.1998], ["Hf", 0.8327, 0.9728, 0.026], ["O", 0.431, 0.3459, 0.9737], ["O", 0.6935, 0.2034, 0.3184], ["O", 0.9882, 0.6704, 0.7584], ["O", 0.5591, 0.1093, 0.8161], ["Mg", 0.4052, 0.7658, 0.4117], ["Hf", 0.5217, 0.4242, 0.4556], ["O", 0.4341, 0.6145, 0.8043], ["O", 0.3102, 0.7197, 0.2498], ["O", 0.1406, 0.2069, 0.0707], ["Mg", 0.0126, 0.6259, 0.3335], ["O", 0.191, 0.4648, 0.8778], ["Mg", 0.2921, 0.513, 0.7145], ["Hf", 0.9532, 0.2027, 0.8024], ["O", 0.2449, 0.7022, 0.7029], ["O", 0.8264, 0.5688, 0.9572], ["O", 0.8694, 0.3673, 0.1833], ["O", 0.6911, 0.6931, 0.7479], ["O", 0.7135, 0.9266, 0.8922], ["Hf", 0.0019, 0.0224, 0.5538], ["O", 0.658, 0.7099, 0.101], ["Hf", 0.0952, 0.6832, 0.6051], ["Hf", 0.5449, 0.6399, 0.6549], ["O", 0.1565, 0.1867, 0.8317], ["Hf", 0.863, 0.2671, 0.3301], ["O", 0.2442, 0.1598, 0.292], ["Hf", 0.7194, 0.7719, 0.2679], ["O", 0.6159, 0.4244, 0.7867], ["O", 0.4661, 0.9528, 0.1416], ["O", 0.9436, 0.5877, 0.5083], ["O", 0.6164, 0.4618, 0.2955], ["Mg", 0.9159, 0.677, 0.0849], ["O", 0.8698, 0.4494, 0.7109], ["O", 0.6537, 0.5302, 0.5501], ["Mg", 0.8676, 0.9965, 0.3161], ["O", 0.9238, 0.1307, 0.2075], ["O", 0.9414, 0.3438, 0.9255], ["O", 0.8448, 0.879, 0.1807], ["O", 0.1547, 0.8873, 0.8755], ["Mg", 0.5076, 0.2654, 0.7422], ["O", 0.2844, 0.7391, 0.0225], ["O", 0.2694, 0.3964, 0.1311], ["Hf", 0.3267, 0.0925, 0.4483], ["O", 0.4046, 0.9261, 0.8027], ["O", 0.4724, 0.2067, 0.1761], ["Hf", 0.4799, 0.3878, 0.1542], ["O", 0.6422, 0.4187, 0.0378], ["O", 0.1393, 0.4927, 0.6144], ["O", 0.1715, 0.0717, 0.5649], ["Mg", 0.6869, 0.7441, 0.9194], ["O", 0.4311, 0.5657, 0.0913], ["Mg", 0.6538, 0.8687, 0.5031], ["Mg", 0.4908, 0.9988, 0.6741], ["O", 0.0131, 0.852, 0.6099]]}, "structure_after_r2scan": {"lattice_angstrom": [[11.078, 0.19, 0.105], [0.19, 11.0, 0.116], [0.105, 0.116, 11.008]], "sites_fractional": [["Hf", 0.5299, 0.9807, 0.9522], ["O", 0.3343, 0.1036, 0.9714], ["O", 0.5867, 0.2849, 0.5523], ["Mg", 0.8385, 0.6344, 0.6643], ["O", 0.9581, 0.0953, 0.9618], ["Mg", 0.9581, 0.2592, 0.0747], ["O", 0.7512, 0.7345, 0.4508], ["O", 0.0439, 0.971, 0.366], ["Mg", 0.9925, 0.8531, 0.792], ["O", 0.1395, 0.722, 0.4327], ["O", 0.4163, 0.5264, 0.5643], ["O", 0.9184, 0.0336, 0.7311], ["O", 0.0384, 0.3175, 0.3856], ["Mg", 0.7174, 0.3707, 0.6323], ["O", 0.6531, 0.0036, 0.6109], ["Hf", 0.3312, 0.7763, 0.8454], ["Mg", 0.6584, 0.1313, 0.4838], ["Mg", 0.5049, 0.508, 0.926], ["Mg", 0.7294, 0.0573, 0.7571], ["O", 0.8228, 0.3789, 0.471], ["Mg", 0.7807, 0.5568, 0.4232], ["O", 0.7727, 0.2401, 0.7776], ["O", 0.3409, 0.3248, 0.7556], ["Mg", 0.1126, 0.8018, 0.0291], ["O", 0.8597, 0.109, 0.4617], ["Hf", 0.164, 0.0551, 0.959], ["O", 0.9388, 0.8295, 0.968], ["Hf", 0.2615, 0.316, 0.9511], ["O", 0.1707, 0.965, 0.13], ["Mg", 0.0239, 0.5364, 0.8823], ["O", 0.8458, 0.6199, 0.2553], ["O", 0.539, 0.7586, 0.3043], ["Mg", 0.0916, 0.0983, 0.2296], ["Hf", 0.7687, 0.4307, 0.8835], ["Mg", 0.7404, 0.5084, 0.1548], ["O", 0.0818, 0.6107, 0.0284], ["Hf", 0.9902, 0.4071, 0.5494], ["Hf", 0.1713, 0.8435, 0.3032], ["O", 0.264, 0.285, 0.4859], ["O", 0.0267, 0.2482, 0.6397], ["O", 0.3936, 0.3993, 0.3227], ["O", 0.3703, 0.1165, 0.6222], ["Hf", 0.2302, 0.2282, 0.657], ["O", 0.6925, 0.9501, 0.344], ["O", 0.4942, 0.0823, 0.402], ["Mg", 0.3394, 0.0872, 0.1487], ["Hf", 0.2291, 0.5849, 0.133], ["O", 0.3092, 0.9124, 0.3994], ["O", 0.5005, 0.7778, 0.5695], ["O", 0.673, 0.0556, 0.0739], ["Hf", 0.2173, 0.3465, 0.3169], ["Hf", 0.5892, 0.0788, 0.239], ["O", 0.5154, 0.7902, 0.9556], ["Hf", 0.4691, 0.7443, 0.1341], ["O", 0.1471, 0.5153, 0.2852], ["O", 0.0669, 0.7442, 0.2], ["Hf", 0.8356, 0.9731, 0.0272], ["O", 0.4389, 0.3487, 0.9653], ["O", 0.6903, 0.202, 0.3118], ["O", 0.9842, 0.6705, 0.7562], ["O", 0.5621, 0.1105, 0.8241], ["Mg", 0.4034, 0.7564, 0.4202], ["Hf", 0.5203, 0.4222, 0.4533], ["O", 0.4264, 0.6134, 0.8055], ["O", 0.3139, 0.7156, 0.2504], ["O", 0.1346, 0.2124, 0.0724], ["Mg", 0.0159, 0.6297, 0.3353], ["O", 0.1907, 0.4612, 0.877], ["Mg", 0.2918, 0.5081, 0.7168], ["Hf", 0.9487, 0.2044, 0.8005], ["O", 0.2387, 0.7048, 0.7058], ["O", 0.8286, 0.5804, 0.96], ["O", 0.8636, 0.3722, 0.1798], ["O", 0.6899, 0.6819, 0.7502], ["O", 0.7159, 0.9213, 0.8966], ["Hf", 0.9992, 0.0236, 0.5526], ["O", 0.6622, 0.7021, 0.1114], ["Hf", 0.097, 0.679, 0.6053], ["Hf", 0.546, 0.626, 0.6589], ["O", 0.1476, 0.1914, 0.83], ["Hf", 0.8572, 0.2694, 0.326], ["O", 0.2448, 0.1555, 0.2891], ["Hf", 0.7198, 0.7725, 0.2749], ["O", 0.6106, 0.4359, 0.7822], ["O", 0.466, 0.9501, 0.1349], ["O", 0.9456, 0.5883, 0.5054], ["O", 0.6125, 0.4583, 0.2856], ["Mg", 0.9228, 0.6819, 0.0898], ["O", 0.861, 0.4549, 0.7039], ["O", 0.6491, 0.5259, 0.5401], ["Mg", 0.868, 0.9958, 0.3168], ["O", 0.9213, 0.1312, 0.2071], ["O", 0.9352, 0.349, 0.9198], ["O", 0.8453, 0.8767, 0.1823], ["O", 0.1585, 0.8934, 0.8729], ["Mg", 0.5102, 0.2815, 0.802], ["O", 0.2869, 0.7405, 0.0201], ["O", 0.2743, 0.3953, 0.1272], ["Hf", 0.3219, 0.0846, 0.448], ["O", 0.4143, 0.926, 0.8095], ["O", 0.4713, 0.2051, 0.1706], ["Hf", 0.4867, 0.3869, 0.1554], ["O", 0.645, 0.4287, 0.0292], ["O", 0.1376, 0.4864, 0.6167], ["O", 0.1653, 0.0712, 0.5636], ["Mg", 0.6983, 0.7353, 0.9217], ["O", 0.4321, 0.5645, 0.0925], ["Mg", 0.6441, 0.8653, 0.5089], ["Mg", 0.4937, 0.0173, 0.686], ["O", 0.0104, 0.8512, 0.6068]]}, "run_times": ["r²SCAN and HSE06 on the channel's crystal in our DFT code (8 atoms): 55 s on 16 vCPUs (Intel Xeon).", "melt, quench and vibrations of the glass with PET-MAD, 6 runs (110 atoms): 1,648 to 2,528 s each on 4 vCPUs (AMD EPYC).", "r²SCAN relaxation of the glass in our DFT code, 6 runs (110 atoms): 123 to 495 s each on 16 vCPUs (AMD EPYC, Intel Xeon).", "levels of the glass in our DFT code, once with HSE06 and twice with dielectric-dependent PBE0, 6 runs (110 atoms): 381 to 506 s each on 16 vCPUs (AMD EPYC).", "melt and quench of the insulator on the channel with PET-MAD, 10 runs (244 atoms): 946 to 1,905 s each on 16 vCPUs (AMD EPYC, Intel Xeon).", "r²SCAN relaxation of the stack in our DFT code, 10 runs (244 atoms): 389 to 676 s each on 16 vCPUs (AMD EPYC, Intel Xeon)."]}